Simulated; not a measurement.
{"material": "amorphous SiO₂/largely crystalline HfO₂ with an oxide layer of 75% Nb and 25% Zr", "family": "dipole layers between amorphous silica and largely crystalline hafnia", "design": {"dopant": "Nb", "codopant": "Zr", "share": 25}, "added_cations_1e14_per_cm2": {"Nb": 5.44, "Zr": 1.81}, "method": "Learned potentials made this structure. NEP89 quenched the two films, and PET-MAD relaxed them, and then, with every mass set to 25 u, melted the middle of the stack at 5000 K, held it at 3200 K for 4.5 ps, cooled it to 1400 K in 9 ps and then to 100 K, and relaxed it. r²SCAN at 500 eV (PAW, Γ point, dipole correction) then relaxed it for up to 12 steps, towards 0.12 eV/Å. Atoms tagged 0 stayed where the potentials put them, and those tagged 2 moved as one body. The undoped stacks' and crystalline oxides' values were calculated beforehand in the DFT code, with the same PAW files. A threshold shift is the vacuum step of a blank, which is the same stack with a layer of HfO₂, less this stack's.", "check_against_measurements": "This method missed its check: for six elements, differences between mean shifts were 0.32 V off, where 0.25 was allowed and predicting no change gives 0.44. That supports a large change's direction, and not its size. The other quantities are unchecked. No measured shift was compared for Nb. No measured shift was compared for Zr.", "limits": "There is no silicon channel, gate metal or fixed charge, and the layer was put at the interface by hand. The potentials have no explicit long-range electrostatics. PET-MAD's energies favour large dipoles more than r²SCAN's do, so it probably exaggerates differences between layers. The slab's free faces can set its gap. The melt's height is fixed by an assumed volume for each oxide, which the added thickness mostly repeats.", "note": "This is one small glass. Its step scatters from glass to glass by 0.6 to 1.2 V, depending on the layer, so only the mean of many is a prediction. A state's shares are as the DFT code divides it among the atoms, and another division would give other shares.", "zero_of_the_shifts": "The blank only adds HfO₂ to HfO₂, which should shift nothing, yet its vacuum step lies 0.26 ± 0.05 V from that of the stack with no layer, for an unknown cause. So the zero of these shifts is unsure by about that much, and those from the blank were mostly more negative than the measured ones. This layer's mean shift is negative from the blank and positive from the stack with no layer, so the calculation doesn't show which way it moves a threshold.", "threshold_shift_of_all_cells_V": {"mean": -0.156, "standard_error": 0.06, "cells": 126, "mean_from_the_stack_with_no_layer": 0.112}, "r2SCAN": {"vacuum_step_hafnia_less_silica_eV": -2.208, "slab_gap_eV": 3.475, "highest_filled_state_shares": {"O": 0.96, "Si": 0.01, "Hf": 0.01, "Nb": 0.02, "Zr": 0.0}, "lowest_empty_state_shares": {"O": 0.31, "Si": 0.0, "Hf": 0.06, "Nb": 0.61, "Zr": 0.02}, "threshold_shift_V": 0.585, "largest_force_left_eV_per_angstrom": 0.094, "dopants": {"Nb": {"effective_coordination_number": 5.06, "oxygen_bond_angstrom": 1.955, "share_of_its_oxygens_on_Si": 0.11, "share_of_its_oxygens_on_Hf": 0.7}, "Zr": {"effective_coordination_number": 4.49, "oxygen_bond_angstrom": 2.02, "share_of_its_oxygens_on_Si": 0.4, "share_of_its_oxygens_on_Hf": 0.5}}, "Si_O_Si_bridges": 43, "oxygens_on_one_Si": 10, "O_O_bonds": 0}, "structure_from_the_learned_potentials": {"cell_angstrom": [10.5, 10.5, 30.0], "elements": "O Si O Si O O O Si Si Si Si O O O O O O O Si O O O O O O O O Si Si O O O Si Si Si Si O O O O O Si O Si Si O O Si O O O Si Si Si O O Si O O O O O O O O O O Si Si O O Si O O O O Hf O Hf O Hf O O O O O O O Hf O O O O Hf O Hf Hf Hf Hf Hf O O O O O O O O Hf Hf O O O O O O O O Hf Hf O O Hf O Hf O O Hf O Hf O Hf O O Hf O Hf O Hf Hf O Hf O O O Nb O Nb O Nb O O O O Nb O O Zr O O O O Nb O O Zr O O Nb O O", "tags": "111000110111011110001100110111010010110011110001111000000001000001000001122112111111121221121221221122221211112111222112122222222112112122121122111111111111111111111111111", "positions_angstrom": [[1.975, 4.904, 16.031], [5.985, 0.046, 13.688], [6.693, 2.18, 10.234], [8.991, 2.382, 6.557], [5.299, 9.043, 7.456], [9.316, 6.219, 5.471], [9.737, 4.462, 13.901], [8.334, 5.275, 13.996], [4.609, 7.704, 8.039], [2.062, 5.316, 11.551], [5.413, 2.139, 11.251], [3.86, 1.895, 10.706], [9.418, 9.768, 7.818], [10.225, 2.44, 12.011], [7.215, 5.13, 9.955], [3.134, 6.528, 11.456], [4.386, 5.248, 9.592], [3.86, 3.095, 8.344], [1.38, 1.75, 6.916], [6.755, 5.609, 5.464], [2.313, 4.388, 12.839], [4.623, 7.811, 9.646], [10.026, 8.776, 5.47], [5.055, 3.831, 6.205], [5.573, 3.693, 11.766], [9.128, 1.07, 9.987], [8.08, 2.36, 7.911], [4.476, 6.524, 10.602], [10.145, 6.984, 10.962], [9.064, 7.551, 11.997], [10.437, 7.407, 7.669], [5.734, 0.975, 12.354], [5.292, 5.45, 6.137], [2.692, 6.386, 6.488], [2.753, 1.105, 9.715], [8.342, 5.941, 9.097], [5.7, 6.335, 11.613], [9.696, 5.79, 9.951], [0.071, 2.704, 6.829], [8.96, 0.892, 5.852], [2.074, 4.423, 10.142], [10.037, 2.862, 13.585], [0.756, 6.219, 11.818], [10.336, 1.031, 11.158], [9.948, 10.167, 6.32], [8.339, 5.241, 7.656], [8.464, 3.611, 5.638], [7.698, 1.432, 9.212], [9.93, 10.344, 12.18], [1.437, 0.778, 10.712], [4.722, 9.578, 14.016], [4.161, 2.634, 6.822], [5.199, 0.071, 7.971], [8.218, 5.172, 6.037], [0.951, 0.298, 6.318], [2.693, 2.35, 6.15], [10.4, 7.28, 6.038], [2.547, 5.174, 7.581], [3.906, 0.121, 8.949], [10.48, 8.326, 10.03], [8.208, 7.57, 8.938], [5.4, 6.366, 7.504], [3.919, 6.022, 5.454], [6.625, 0.3, 8.679], [1.715, 1.569, 8.479], [0.939, 2.616, 14.357], [4.995, 1.237, 6.845], [9.597, 8.398, 8.668], [3.162, 4.442, 8.909], [3.12, 7.67, 7.382], [1.366, 6.71, 5.636], [6.561, 4.97, 11.44], [7.331, 9.579, 13.69], [1.824, 9.741, 24.542], [1.825, 6.243, 24.546], [2.789, 2.732, 20.74], [4.224, 4.329, 20.33], [1.823, 2.74, 24.542], [6.313, 9.721, 18.946], [2.282, 8.048, 18.892], [4.046, 0.985, 20.463], [3.036, 5.899, 19.757], [7.689, 0.603, 19.553], [5.294, 6.255, 20.93], [1.262, 9.897, 17.227], [4.229, 4.493, 22.533], [5.588, 7.091, 15.313], [9.479, 4.498, 22.531], [2.975, 7.991, 24.118], [5.358, 9.872, 20.791], [2.73, 9.67, 20.677], [9.483, 7.99, 22.533], [3.561, 3.343, 18.59], [2.972, 0.991, 24.115], [6.75, 0.993, 22.729], [2.301, 6.279, 17.616], [0.389, 9.741, 23.013], [5.64, 6.242, 23.017], [3.716, 7.779, 20.391], [9.445, 7.865, 20.365], [9.476, 0.997, 22.53], [1.504, 4.493, 22.728], [9.516, 9.745, 24.481], [9.514, 2.745, 24.482], [0.217, 6.336, 20.912], [9.517, 6.242, 24.488], [8.007, 2.279, 17.39], [0.409, 6.788, 17.021], [9.203, 8.964, 13.323], [9.789, 4.559, 20.377], [6.754, 4.494, 22.727], [8.44, 6.815, 14.519], [0.215, 2.766, 20.93], [6.003, 4.475, 19.22], [4.226, 0.992, 22.532], [7.076, 6.242, 24.545], [4.266, 9.744, 24.49], [0.71, 4.335, 18.91], [6.742, 2.591, 18.875], [8.221, 0.993, 24.114], [2.757, 0.829, 18.899], [4.266, 6.24, 24.486], [8.226, 7.992, 24.117], [1.509, 7.992, 22.726], [2.972, 4.49, 24.116], [7.073, 2.744, 24.544], [6.756, 7.991, 22.728], [5.636, 2.744, 23.016], [7.075, 9.741, 24.543], [9.365, 1.213, 20.43], [5.285, 1.098, 18.641], [5.637, 9.741, 23.017], [10.282, 8.614, 18.762], [8.39, 5.988, 20.002], [0.386, 2.743, 23.013], [5.098, 7.965, 18.987], [8.224, 4.493, 24.116], [1.5, 0.992, 22.726], [7.383, 7.735, 16.039], [0.388, 6.244, 23.017], [8.371, 3.054, 20.06], [6.566, 6.437, 19.258], [4.231, 7.998, 22.535], [4.263, 2.742, 24.485], [7.285, 4.522, 15.065], [3.752, 1.888, 17.065], [8.824, 2.064, 14.28], [0.243, 8.535, 16.436], [5.58, 3.196, 16.784], [2.4, 3.789, 14.672], [8.911, 8.961, 16.431], [7.715, 5.031, 12.538], [4.308, 4.75, 14.676], [6.178, 1.057, 14.941], [1.643, 2.677, 19.08], [6.172, 9.159, 16.935], [0.263, 8.698, 14.563], [7.358, 2.459, 15.582], [3.534, 2.383, 15.244], [1.871, 2.359, 17.19], [3.856, 0.107, 16.621], [4.285, 5.703, 17.331], [5.406, 5.172, 15.999], [7.118, 6.279, 17.322], [0.304, 1.113, 19.058], [4.367, 8.827, 15.815], [7.594, 8.313, 19.652], [5.437, 2.572, 20.847], [1.365, 9.765, 19.178], [10.446, 9.781, 20.877], [2.79, 7.725, 16.287]]}, "structure_after_r2SCAN": {"cell_angstrom": [10.5, 10.5, 30.0], "elements": "O Si O Si O O O Si Si Si Si O O O O O O O Si O O O O O O O O Si Si O O O Si Si Si Si O O O O O Si O Si Si O O Si O O O Si Si Si O O Si O O O O O O O O O O Si Si O O Si O O O O Hf O Hf O Hf O O O O O O O Hf O O O O Hf O Hf Hf Hf Hf Hf O O O O O O O O Hf Hf O O O O O O O O Hf Hf O O Hf O Hf O O Hf O Hf O Hf O O Hf O Hf O Hf Hf O Hf O O O Nb O Nb O Nb O O O O Nb O O Zr O O O O Nb O O Zr O O Nb O O", "tags": "111000110111011110001100110111010010110011110001111000000001000001000001122112111111121221121221221122221211112111222112122222222112112122121122111111111111111111111111111", "positions_angstrom": [[1.947, 5.002, 15.836], [5.942, 0.016, 13.597], [6.68, 2.219, 10.18], [8.991, 2.382, 6.557], [5.299, 9.043, 7.456], [9.316, 6.219, 5.471], [9.743, 4.465, 13.839], [8.344, 5.286, 13.868], [4.609, 7.704, 8.039], [2.028, 5.326, 11.519], [5.415, 2.131, 11.205], [3.85, 1.9, 10.695], [9.418, 9.768, 7.818], [10.225, 2.489, 11.9], [7.172, 5.142, 9.898], [3.128, 6.512, 11.467], [4.383, 5.237, 9.605], [3.86, 3.095, 8.344], [1.38, 1.75, 6.916], [6.755, 5.609, 5.464], [2.25, 4.348, 12.779], [4.623, 7.798, 9.651], [10.026, 8.776, 5.47], [5.055, 3.831, 6.205], [5.576, 3.67, 11.766], [9.108, 1.043, 9.973], [8.08, 2.36, 7.911], [4.469, 6.515, 10.61], [10.135, 7.01, 10.954], [9.055, 7.62, 11.962], [10.437, 7.407, 7.669], [5.779, 0.916, 12.242], [5.292, 5.45, 6.137], [2.692, 6.386, 6.488], [2.747, 1.093, 9.708], [8.342, 5.941, 9.097], [5.692, 6.306, 11.622], [9.681, 5.793, 9.968], [0.071, 2.704, 6.829], [8.96, 0.892, 5.852], [2.051, 4.435, 10.119], [10.005, 2.872, 13.47], [0.741, 6.239, 11.81], [10.329, 1.037, 11.122], [9.948, 10.167, 6.32], [8.339, 5.241, 7.656], [8.464, 3.611, 5.638], [7.695, 1.433, 9.196], [9.903, 10.409, 12.206], [1.429, 0.757, 10.699], [4.604, 9.64, 13.902], [4.161, 2.634, 6.822], [5.199, 0.071, 7.971], [8.218, 5.172, 6.037], [0.951, 0.298, 6.318], [2.693, 2.35, 6.15], [10.4, 7.28, 6.038], [2.547, 5.174, 7.581], [3.906, 0.121, 8.949], [10.499, 8.333, 10.015], [8.208, 7.57, 8.938], [5.4, 6.366, 7.504], [3.919, 6.022, 5.454], [6.625, 0.3, 8.679], [1.715, 1.569, 8.479], [0.874, 2.561, 14.279], [4.995, 1.237, 6.845], [9.597, 8.398, 8.668], [3.162, 4.442, 8.909], [3.12, 7.67, 7.382], [1.366, 6.71, 5.636], [6.55, 4.946, 11.384], [7.22, 9.451, 13.705], [1.711, 9.929, 24.209], [1.712, 6.431, 24.214], [2.687, 2.887, 20.408], [4.158, 4.522, 20.008], [1.71, 2.929, 24.21], [6.238, 9.89, 18.656], [2.144, 8.194, 18.637], [3.937, 1.147, 20.15], [2.929, 6.066, 19.51], [7.587, 0.775, 19.308], [5.205, 6.471, 20.589], [1.229, 10.04, 16.895], [4.116, 4.681, 22.2], [5.522, 7.221, 15.038], [9.366, 4.687, 22.199], [2.862, 8.18, 23.785], [5.238, 10.011, 20.486], [2.628, 9.882, 20.351], [9.37, 8.179, 22.2], [3.489, 3.539, 18.287], [2.859, 1.18, 23.782], [6.637, 1.182, 22.396], [2.174, 6.288, 17.434], [0.276, 9.929, 22.68], [5.527, 6.431, 22.684], [3.634, 7.996, 20.072], [9.355, 8.044, 20.012], [9.363, 1.186, 22.197], [1.391, 4.681, 22.395], [9.402, 9.933, 24.148], [9.4, 2.934, 24.15], [0.121, 6.519, 20.583], [9.404, 6.431, 24.156], [7.968, 2.386, 17.173], [0.311, 6.851, 16.846], [9.254, 8.979, 13.338], [9.717, 4.751, 20.026], [6.641, 4.682, 22.394], [8.444, 6.819, 14.354], [0.142, 2.959, 20.588], [5.953, 4.669, 18.933], [4.112, 1.181, 22.2], [6.963, 6.431, 24.213], [4.153, 9.932, 24.158], [0.704, 4.543, 18.57], [6.652, 2.772, 18.602], [8.108, 1.182, 23.782], [2.675, 1.013, 18.565], [4.153, 6.428, 24.153], [8.113, 8.18, 23.784], [1.396, 8.18, 22.394], [2.859, 4.679, 23.784], [6.96, 2.933, 24.211], [6.643, 8.18, 22.396], [5.523, 2.932, 22.684], [6.962, 9.93, 24.21], [9.29, 1.401, 20.092], [5.197, 1.256, 18.376], [5.524, 9.93, 22.685], [10.145, 8.822, 18.383], [8.336, 6.165, 19.586], [0.274, 2.931, 22.681], [4.968, 8.176, 18.618], [8.11, 4.682, 23.783], [1.388, 1.18, 22.393], [7.338, 7.98, 15.637], [0.276, 6.432, 22.684], [8.306, 3.244, 19.752], [6.482, 6.632, 18.891], [4.118, 8.187, 22.203], [4.15, 2.93, 24.152], [7.237, 4.583, 14.904], [3.766, 1.957, 16.816], [8.752, 2.084, 14.105], [0.414, 8.534, 16.066], [5.538, 3.294, 16.615], [2.325, 3.744, 14.578], [9.063, 9.065, 15.678], [7.777, 4.995, 12.403], [4.253, 4.811, 14.551], [6.136, 1.066, 14.819], [1.573, 2.84, 18.747], [6.197, 9.323, 16.673], [0.534, 8.548, 14.212], [7.29, 2.524, 15.377], [3.607, 2.406, 14.977], [1.887, 2.544, 16.835], [3.831, 0.157, 16.437], [4.252, 5.93, 17.118], [5.376, 5.339, 15.79], [7.064, 6.522, 16.99], [0.223, 1.311, 18.705], [4.261, 8.85, 15.663], [7.479, 8.482, 19.4], [5.343, 2.758, 20.534], [1.261, 9.926, 18.82], [10.355, 9.957, 20.529], [2.57, 7.84, 16.08]]}, "run_times": ["melt and quench of 2 cells with the learned potential PET-MAD, 64 runs (171 atoms): 4,089 to 6,558 s each on 4 vCPUs (AMD EPYC).", "r²SCAN relaxation, 128 runs (171 atoms): 105 to 1,025 s each on 16 vCPUs (AMD EPYC, Intel Xeon).", "HSE06 single point, 4 runs (171 atoms): 503 to 756 s each on 16 vCPUs (AMD EPYC)."]}